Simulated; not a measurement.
{"material": "monolayer TiS₃ on Ni(110)", "family": "contacts to monolayer semiconductors", "design": {"channel": "TiS3", "contact": "Ni", "face": "(110)"}, "system": "monolayer TiS₃ on Ni(110)", "channel": "TiS₃", "contact": "Ni", "contact_structure": "fcc", "contact_face": "(110)", "method": "One unstrained sheet on a slab of the contact, relaxed in r²SCAN+rVV10 by our DFT code, with 0.1 eV of Gaussian smearing, from a structure that the learned potential PET-MAD had chosen and relaxed. The free sheet's HSE06 band edges, with spin–orbit shifts from r²SCAN in VASP, are placed by the electrostatic potential at the sheet's innermost atoms. The values are the cells' weighted mean.", "check_against_measurements": {"summary": "Against published spectra of 18 monolayers on clean conductors (such as those of Bruix et al.), hole barriers were 0.20 eV off (root mean square, and 0.64 at worst), and the change from one channel to another 0.13 eV off, while three monolayer transistors' electron barriers (Xing et al. and Liu et al.) were 0.16 to 0.63 eV under the calculated ones. The change from one contact to another is much less sure: in those spectra it was 0.23 eV off, no better than predicting no change (0.20), and in devices, mostly of thicker flakes that were calculated as one sheet, it was 0.34 eV off against 0.42, a gain that rests on one laboratory's series, with only 5 of 14 large calculated changes measured at half their size or more. One more measured contact gave no result, as its relaxation didn't settle. A later comparison, with one spectrum each of MoSSe, WSSe, PtTe₂, phosphorene, arsenene and PbI₂ (such as that of Sakano et al.), was worse: their hole barriers were 0.38 eV off (0.73 for phosphorene), and a change of channel 0.41 eV, against 0.73 for predicting none. Beyond those, only the dichalcogenides of Mo and W, PtSe₂, InSe and GaSe were compared. The other properties, the metallic compounds and most of the other contacts weren't.", "properties": {"electron barrier": {"bar": "missed, with an error of 0.23 eV in a change of contact in spectra, against 0.20 for predicting no change, though it met the bar in devices and, over all the spectra, for a change of channel", "least_change_taken_as_resolved": "0.45 eV"}, "hole barrier": {"bar": "missed, with an error of 0.23 eV in a change of contact in spectra, against 0.20 for predicting no change, though it met the bar in devices and, over all the spectra, for a change of channel", "least_change_taken_as_resolved": "0.45 eV"}}, "failed": {"a barrier's change between two contacts, against spectra": "an error in a change of 0.23 eV, against a bar of 0.40 and 0.20 for predicting no change, though it beat that against devices"}}, "limits": "This is an ideal, clean and static contact to an undoped sheet, unlike a metal that is evaporated straight onto one. The free sheet's edges are moved rigidly, which leaves out the contact's screening of the gap and the mixing of their states. Barriers read from transistors can be far lower. Only pure Fe, Co and Ni have spin, and no charge density wave is looked for, though a contact's free top layer can relax into one. The sheet can shift one thin slab's work function by up to about 0.3 eV.", "caution": "Some of these results are doubtful; see the notes after them.", "definitions": "The electron barrier is the sheet's conduction edge less the Fermi level, and the hole barrier the Fermi level less its valence edge. The spacing is between the two facing planes of atoms. The work of separation parts the two without letting either relax.", "free_sheet": {"structure": "ZrSe₃ type", "lattice_A": [3.401, 5.006], "ionisation_energy_eV": 5.817, "electron_affinity_eV": 4.702}, "values": {"electron_barrier_eV": 0.253, "hole_barrier_eV": 0.862, "work_function_of_slab_underside_eV": 4.326, "vacuum_level_change_on_adding_sheet_eV": 0.707, "rigid_work_of_separation_J_per_m2": 2.796, "spacing_between_outer_planes_A": 1.776}, "cells": [{"contact_thickness": "7 planes", "contact_strains": [0.0213, -0.0188], "area_A2": 17.03, "weight": 0.5, "values": {"electron_barrier_eV": 0.241, "hole_barrier_eV": 0.874, "work_function_of_slab_underside_eV": 4.228, "vacuum_level_change_on_adding_sheet_eV": 0.79, "rigid_work_of_separation_J_per_m2": 2.786, "spacing_between_outer_planes_A": 1.773}, "largest_force_eV_per_A": 0.005, "structure_from_learned_potential": {"cell_A": [[3.401, 0.0, 0.0], [0.0, 5.006, 0.0], [0.0, 0.0, 28.668]], "symbols": ["Ti", "Ti", "S", "S", "S", "S", "S", "S", "Ni", "Ni", "Ni", "Ni", "Ni", "Ni", "Ni", "Ni", "Ni", "Ni", "Ni", "Ni", "Ni", "Ni"], "positions_A": [[3.404, 0.008, 20.181], [5.108, 2.507, 17.447], [3.406, 1.319, 16.03], [5.101, 1.025, 21.667], [3.407, 3.691, 16.03], [5.104, 3.993, 21.668], [3.406, 2.509, 19.235], [5.105, 0.008, 18.406], [0.001, 0.002, 14.318], [-0.0, 2.505, 14.25], [1.701, 3.764, 13.011], [1.701, 1.243, 13.011], [0.0, 2.503, 11.812], [0.0, 0.0, 11.812], [1.7, 1.252, 10.583], [1.7, 3.754, 10.583], [0.0, 0.0, 9.358], [0.0, 2.503, 9.358], [1.7, 3.754, 8.101], [1.7, 1.252, 8.101], [0.0, 2.503, 7.0], [0.0, 5.006, 7.0]]}, "structure_after_dft": {"cell_A": [[3.401, 0.0, 0.0], [0.0, 5.006, 0.0], [0.0, 0.0, 28.668]], "symbols": ["Ti", "Ti", "S", "S", "S", "S", "S", "S", "Ni", "Ni", "Ni", "Ni", "Ni", "Ni", "Ni", "Ni", "Ni", "Ni", "Ni", "Ni", "Ni", "Ni"], "positions_A": [[3.403, 0.005, 20.192], [5.103, 2.505, 17.489], [3.402, 1.329, 16.062], [5.103, 1.025, 21.684], [3.402, 3.681, 16.062], [5.104, 3.991, 21.685], [3.403, 2.507, 19.269], [5.103, 0.003, 18.423], [0.0, 0.001, 14.303], [0.0, 2.504, 14.274], [1.701, 3.765, 13.001], [1.701, 1.242, 13.0], [0.0, 2.503, 11.815], [0.0, 0.0, 11.815], [1.7, 1.252, 10.57], [1.7, 3.754, 10.57], [0.0, 0.0, 9.34], [0.0, 2.503, 9.34], [1.7, 3.754, 8.1], [1.7, 1.252, 8.1], [0.0, 2.503, 6.976], [0.0, 5.006, 6.976]]}}, {"contact_thickness": "8 planes", "contact_strains": [0.0213, -0.0188], "area_A2": 17.03, "weight": 0.5, "values": {"electron_barrier_eV": 0.264, "hole_barrier_eV": 0.851, "work_function_of_slab_underside_eV": 4.425, "vacuum_level_change_on_adding_sheet_eV": 0.623, "rigid_work_of_separation_J_per_m2": 2.805, "spacing_between_outer_planes_A": 1.779}, "largest_force_eV_per_A": 0.008, "structure_from_learned_potential": {"cell_A": [[3.401, 0.0, 0.0], [0.0, 5.006, 0.0], [0.0, 0.0, 29.882]], "symbols": ["Ti", "Ti", "S", "S", "S", "S", "S", "S", "Ni", "Ni", "Ni", "Ni", "Ni", "Ni", "Ni", "Ni", "Ni", "Ni", "Ni", "Ni", "Ni", "Ni", "Ni", "Ni"], "positions_A": [[3.403, 0.007, 21.394], [5.106, 2.506, 18.661], [3.405, 1.318, 17.243], [5.1, 1.024, 22.88], [3.406, 3.689, 17.243], [5.103, 3.993, 22.882], [3.405, 2.508, 20.449], [5.104, 0.008, 19.62], [0.0, 0.002, 15.533], [-0.0, 2.504, 15.462], [1.701, 3.764, 14.224], [1.701, 1.243, 14.224], [0.0, 2.503, 13.033], [0.0, 0.0, 13.033], [1.7, 1.252, 11.79], [1.7, 3.754, 11.79], [0.0, 0.0, 10.577], [0.0, 2.503, 10.577], [1.7, 3.754, 9.356], [1.7, 1.252, 9.356], [0.0, 2.503, 8.094], [0.0, 5.006, 8.094], [1.7, 1.252, 7.0], [1.7, 3.754, 7.0]]}, "structure_after_dft": {"cell_A": [[3.401, 0.0, 0.0], [0.0, 5.006, 0.0], [0.0, 0.0, 29.882]], "symbols": ["Ti", "Ti", "S", "S", "S", "S", "S", "S", "Ni", "Ni", "Ni", "Ni", "Ni", "Ni", "Ni", "Ni", "Ni", "Ni", "Ni", "Ni", "Ni", "Ni", "Ni", "Ni"], "positions_A": [[3.402, 0.005, 21.427], [5.103, 2.505, 18.724], [3.402, 1.326, 17.298], [5.102, 1.025, 22.92], [3.402, 3.682, 17.298], [5.103, 3.992, 22.921], [3.402, 2.506, 20.503], [5.103, 0.003, 19.659], [0.0, 0.001, 15.532], [0.0, 2.504, 15.508], [1.701, 3.763, 14.233], [1.701, 1.243, 14.233], [0.0, 2.503, 13.04], [0.0, 0.0, 13.04], [1.7, 1.252, 11.777], [1.7, 3.754, 11.777], [0.0, 0.0, 10.565], [0.0, 2.503, 10.565], [1.7, 3.754, 9.317], [1.7, 1.252, 9.317], [0.0, 2.503, 8.072], [0.0, 5.006, 8.072], [1.7, 1.252, 6.945], [1.7, 3.754, 6.945]]}}], "notes_on_the_results": {"notes": ["in the slab's own method the sheet's conduction edge lies at −0.12 eV from the Fermi level, so with 0.1 eV of smearing electrons enter that band and hold the Fermi level there; the electron barrier uses HSE06's edge with its spin–orbit shift, which lies at +0.37 eV from that one", "a bond in the sheet has changed by over 10%, so the barriers only say where the free sheet's edges would lie"]}, "run_times": ["starting structure from the learned potential PET-MAD, 2 runs (22 to 24 atoms): 23 to 24 s each on 16 vCPUs (Intel Xeon).", "r²SCAN+rVV10 relaxation in our DFT code, 2 runs (22 to 24 atoms): 163 to 180 s each on 16 vCPUs (AMD EPYC).", "r²SCAN+rVV10 single point in our DFT code, 2 runs (22 to 24 atoms): 455 to 920 s each on 16 vCPUs (Intel Xeon).", "r²SCAN+rVV10 single points on the whole and its two parts in our DFT code, 2 runs (22 to 24 atoms): 717 to 779 s each on 16 vCPUs (Intel Xeon)."]}